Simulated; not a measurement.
{"material": "amorphous SiO₂/largely crystalline HfO₂ with an oxide layer of 75% Te and 25% Ga", "family": "dipole layers between amorphous silica and largely crystalline hafnia", "design": {"dopant": "Ga", "codopant": "Te", "share": 75}, "added_cations_1e14_per_cm2": {"Ga": 1.81, "Te": 5.44}, "method": "Learned potentials made this structure. NEP89 quenched the two films, and PET-MAD relaxed them, and then, with every mass set to 25 u, melted the middle of the stack at 5000 K, held it at 3200 K for 4.5 ps, cooled it to 1400 K in 9 ps and then to 100 K, and relaxed it. r²SCAN at 500 eV (PAW, Γ point, dipole correction) then relaxed it for up to 12 steps, towards 0.12 eV/Å. Atoms tagged 0 stayed where the potentials put them, and those tagged 2 moved as one body. The undoped stacks' and crystalline oxides' values were calculated beforehand in the DFT code, with the same PAW files. A threshold shift is the vacuum step of a blank, which is the same stack with a layer of HfO₂, less this stack's.", "check_against_measurements": "This method missed its check: for six elements, differences between mean shifts were 0.32 V off, where 0.25 was allowed and predicting no change gives 0.44. That supports a large change's direction, and not its size. The other quantities are unchecked. No measured shift was compared for Ga. No measured shift was compared for Te.", "limits": "There is no silicon channel, gate metal or fixed charge, and the layer was put at the interface by hand. The potentials have no explicit long-range electrostatics. PET-MAD's energies favour large dipoles more than r²SCAN's do, so it probably exaggerates differences between layers. The slab's free faces can set its gap. The melt's height is fixed by an assumed volume for each oxide, which the added thickness mostly repeats.", "note": "This is one small glass. Its step scatters from glass to glass by 0.6 to 1.2 V, depending on the layer, so only the mean of many is a prediction. A state's shares are as the DFT code divides it among the atoms, and another division would give other shares.", "zero_of_the_shifts": "The blank only adds HfO₂ to HfO₂, which should shift nothing, yet its vacuum step lies 0.26 ± 0.05 V from that of the stack with no layer, for an unknown cause. So the zero of these shifts is unsure by about that much, and those from the blank were mostly more negative than the measured ones.", "threshold_shift_of_all_cells_V": {"mean": -0.64, "standard_error": 0.068, "cells": 127, "mean_from_the_stack_with_no_layer": -0.374}, "r2SCAN": {"vacuum_step_hafnia_less_silica_eV": -1.018, "slab_gap_eV": 3.841, "highest_filled_state_shares": {"O": 0.83, "Si": 0.01, "Hf": 0.01, "Te": 0.14, "Ga": 0.0}, "lowest_empty_state_shares": {"O": 0.43, "Si": 0.02, "Hf": 0.05, "Te": 0.5, "Ga": 0.0}, "threshold_shift_V": -0.909, "largest_force_left_eV_per_angstrom": 0.071, "dopants": {"Ga": {"effective_coordination_number": 4.03, "oxygen_bond_angstrom": 1.88, "share_of_its_oxygens_on_Si": 0.22, "share_of_its_oxygens_on_Hf": 0.67}, "Te": {"effective_coordination_number": 3.32, "oxygen_bond_angstrom": 1.919, "share_of_its_oxygens_on_Si": 0.32, "share_of_its_oxygens_on_Hf": 0.53}}, "Si_O_Si_bridges": 43, "oxygens_on_one_Si": 10, "O_O_bonds": 0}, "structure_from_the_learned_potentials": {"cell_angstrom": [10.5, 10.5, 30.0], "elements": "O O O O Si O O Si Si Si O O Si O O O O Si Si O O O O O Si Si O Si O O O O O Si Si Si O Si Si Si Si O O O O O O Si O O O O O O O O O O Si Si Si O O Si O O Si O O O Si O O O O O Hf O O Hf O O O O Hf O O O O O O O Hf O Hf O Hf O O Hf O O Hf Hf Hf Hf O Hf Hf O O Hf O O Hf O O O O O O Hf Hf O Hf O O O O O Hf Hf Hf O O Hf O Hf O O Hf O O O O O Te O O O Te Te O O Ga O O O Te Te O Ga O Te O O O", "tags": "10110100000110001001000101100101011111111000110110010101111011101001000121111222212212211111221112221112111221121212212121112112121222221221122211111111111111111111111", "positions_angstrom": [[2.43, 7.24, 10.37], [8.428, 9.501, 7.619], [1.222, 2.482, 9.832], [0.948, 5.872, 13.511], [6.46, 1.243, 6.142], [6.803, 9.088, 12.44], [7.334, 5.438, 5.86], [0.918, 10.482, 6.657], [5.293, 10.36, 8.387], [8.407, 6.592, 6.318], [3.147, 2.494, 6.226], [9.099, 4.898, 12.66], [6.425, 8.108, 11.238], [2.041, 4.934, 6.196], [6.105, 4.55, 8.109], [6.341, 0.931, 7.735], [5.256, 0.149, 9.984], [0.314, 2.493, 8.469], [7.405, 8.448, 8.314], [1.485, 9.904, 10.369], [0.814, 1.424, 7.379], [8.409, 8.034, 5.487], [5.873, 8.886, 7.926], [4.781, 5.213, 10.338], [0.693, 5.272, 7.064], [5.852, 1.492, 10.684], [5.496, 1.697, 12.248], [3.574, 0.929, 6.271], [9.287, 2.164, 8.862], [5.245, 2.728, 9.848], [3.861, 0.274, 7.746], [0.936, 3.991, 15.664], [2.281, 0.068, 5.759], [0.326, 9.392, 9.382], [3.466, 7.773, 11.485], [0.163, 4.994, 12.346], [9.25, 0.384, 17.017], [1.008, 6.679, 9.826], [8.982, 1.244, 10.158], [1.586, 9.407, 17.476], [1.627, 10.024, 11.993], [7.872, 6.982, 7.81], [10.147, 10.115, 5.708], [5.003, 0.852, 5.473], [4.873, 8.16, 10.764], [10.427, 7.884, 9.76], [0.218, 3.897, 7.728], [5.697, 2.817, 13.42], [1.887, 1.14, 12.138], [9.927, 5.966, 6.292], [1.153, 6.205, 8.291], [6.532, 6.5, 11.868], [7.592, 0.254, 5.482], [2.899, 9.038, 12.335], [3.555, 4.084, 8.236], [7.452, 1.35, 10.566], [3.921, 6.517, 12.448], [7.246, 2.925, 14.009], [0.901, 2.232, 11.434], [6.264, 4.364, 6.478], [5.119, 5.571, 11.88], [9.507, 10.26, 9.78], [0.455, 5.587, 10.858], [4.898, 4.13, 9.15], [9.856, 1.699, 11.447], [6.743, 2.852, 6.028], [3.355, 4.049, 6.611], [0.949, 3.566, 12.316], [0.94, 9.397, 7.861], [4.732, 4.597, 5.922], [8.635, 9.6, 6.01], [7.377, 8.336, 9.943], [4.589, 9.518, 22.712], [8.479, 0.679, 20.86], [2.343, 9.503, 16.005], [5.979, 4.295, 20.234], [9.651, 7.683, 18.88], [7.358, 0.772, 24.472], [2.06, 9.517, 22.506], [0.818, 2.519, 24.094], [7.358, 7.774, 24.483], [5.89, 7.624, 20.545], [7.358, 4.267, 24.478], [4.915, 4.273, 24.52], [4.684, 0.968, 19.1], [4.914, 7.767, 24.523], [4.593, 2.521, 22.707], [8.445, 7.684, 20.702], [2.728, 8.937, 18.609], [8.432, 4.314, 20.912], [3.226, 4.204, 20.928], [4.692, 8.106, 16.882], [6.063, 2.519, 24.101], [9.836, 9.518, 22.715], [4.846, 4.327, 18.42], [3.558, 5.908, 19.001], [7.236, 2.558, 20.356], [4.916, 0.771, 24.523], [7.309, 6.027, 22.523], [6.062, 9.518, 24.104], [7.083, 6.215, 14.814], [3.028, 7.828, 20.819], [9.756, 0.623, 19.146], [0.813, 6.019, 24.097], [1.948, 2.668, 20.344], [1.88, 9.704, 20.399], [3.279, 0.745, 20.694], [3.475, 7.769, 22.992], [6.057, 6.02, 24.104], [0.723, 1.067, 20.544], [1.188, 0.324, 18.159], [8.722, 7.771, 23.005], [3.39, 2.596, 18.796], [7.308, 9.52, 22.519], [7.154, 5.977, 20.297], [4.592, 6.021, 22.704], [10.17, 4.273, 24.525], [6.011, 0.892, 20.659], [2.111, 7.772, 24.47], [5.418, 9.565, 19.08], [9.838, 6.022, 22.711], [2.112, 5.89, 20.432], [6.956, 9.508, 20.465], [3.301, 4.348, 16.936], [3.478, 4.27, 22.989], [5.972, 4.32, 16.682], [6.002, 2.421, 18.606], [2.065, 2.522, 22.506], [8.551, 9.293, 14.874], [2.111, 4.266, 24.463], [4.552, 7.689, 18.962], [3.48, 0.769, 22.989], [8.726, 4.271, 23.004], [10.171, 0.77, 24.523], [9.84, 2.523, 22.711], [0.816, 9.517, 24.096], [0.039, 9.196, 19.93], [8.728, 0.77, 23.001], [2.111, 0.767, 24.46], [8.905, 2.536, 19.111], [7.667, 5.76, 16.618], [2.062, 6.026, 22.51], [10.169, 7.767, 24.527], [7.313, 2.525, 22.517], [4.981, 2.472, 14.821], [0.945, 3.326, 18.421], [6.865, 2.728, 15.943], [5.333, 4.265, 12.76], [8.187, 9.648, 18.847], [8.239, 7.788, 17.215], [2.08, 2.948, 16.908], [8.822, 9.475, 12.989], [0.621, 6.49, 19.336], [9.051, 7.643, 12.724], [8.039, 6.213, 13.308], [8.678, 5.658, 18.73], [0.685, 4.251, 20.655], [6.072, 6.183, 18.381], [0.918, 5.901, 15.429], [4.255, 9.61, 15.864], [0.371, 8.384, 17.347], [9.768, 4.222, 19.447], [9.624, 6.104, 15.729], [7.884, 9.635, 16.725], [0.38, 9.552, 12.882], [4.428, 0.522, 17.073], [8.364, 3.867, 16.312]]}, "structure_after_r2SCAN": {"cell_angstrom": [10.5, 10.5, 30.0], "elements": "O O O O Si O O Si Si Si O O Si O O O O Si Si O O O O O Si Si O Si O O O O O Si Si Si O Si Si Si Si O O O O O O Si O O O O O O O O O O Si Si Si O O Si O O Si O O O Si O O O O O Hf O O Hf O O O O Hf O O O O O O O Hf O Hf O Hf O O Hf O O Hf Hf Hf Hf O Hf Hf O O Hf O O Hf O O O O O O Hf Hf O Hf O O O O O Hf Hf Hf O O Hf O Hf O O Hf O O O O O Te O O O Te Te O O Ga O O O Te Te O Ga O Te O O O", "tags": "10110100000110001001000101100101011111111000110110010101111011101001000121111222212212211111221112221112111221121212212121112112121222221221122211111111111111111111111", "positions_angstrom": [[2.454, 7.233, 10.374], [8.428, 9.501, 7.619], [1.243, 2.458, 9.814], [1.033, 5.926, 13.348], [6.46, 1.243, 6.142], [6.832, 8.99, 12.458], [7.334, 5.438, 5.86], [0.918, 10.482, 6.657], [5.293, 10.36, 8.387], [8.407, 6.592, 6.318], [3.147, 2.494, 6.226], [9.194, 4.818, 12.568], [6.45, 8.072, 11.214], [2.041, 4.934, 6.196], [6.105, 4.55, 8.109], [6.341, 0.931, 7.735], [5.256, 0.136, 9.977], [0.314, 2.493, 8.469], [7.405, 8.448, 8.314], [1.55, 9.914, 10.327], [0.814, 1.424, 7.379], [8.409, 8.034, 5.487], [5.873, 8.886, 7.926], [4.745, 5.205, 10.329], [0.693, 5.272, 7.064], [5.866, 1.481, 10.648], [5.464, 1.664, 12.191], [3.574, 0.929, 6.271], [9.287, 2.164, 8.862], [5.277, 2.724, 9.815], [3.861, 0.274, 7.746], [1.115, 3.941, 15.327], [2.281, 0.068, 5.759], [0.358, 9.397, 9.383], [3.514, 7.762, 11.461], [0.253, 4.959, 12.261], [9.426, 0.356, 16.617], [1.034, 6.679, 9.816], [9.003, 1.249, 10.164], [1.795, 9.362, 17.056], [1.697, 10.009, 11.946], [7.872, 6.982, 7.81], [10.147, 10.115, 5.708], [5.003, 0.852, 5.473], [4.908, 8.135, 10.717], [10.467, 7.894, 9.778], [0.218, 3.897, 7.728], [5.715, 2.782, 13.346], [1.922, 1.119, 12.133], [9.927, 5.966, 6.292], [1.153, 6.205, 8.291], [6.567, 6.436, 11.763], [7.592, 0.254, 5.482], [2.978, 9.047, 12.301], [3.555, 4.084, 8.236], [7.468, 1.321, 10.562], [3.977, 6.531, 12.446], [7.302, 2.91, 13.797], [0.945, 2.212, 11.416], [6.264, 4.364, 6.478], [5.134, 5.549, 11.86], [9.547, 10.268, 9.787], [0.497, 5.517, 10.762], [4.898, 4.13, 9.15], [9.889, 1.712, 11.444], [6.743, 2.852, 6.028], [3.355, 4.049, 6.611], [1.063, 3.55, 12.282], [0.94, 9.397, 7.861], [4.732, 4.597, 5.922], [8.635, 9.6, 6.01], [7.409, 8.357, 9.936], [4.799, 9.459, 22.295], [8.698, 0.627, 20.446], [2.56, 9.41, 15.589], [6.194, 4.233, 19.833], [9.876, 7.629, 18.472], [7.568, 0.713, 24.054], [2.27, 9.457, 22.089], [1.028, 2.459, 23.677], [7.568, 7.715, 24.066], [6.095, 7.579, 20.158], [7.568, 4.208, 24.061], [5.124, 4.213, 24.103], [4.899, 0.887, 18.71], [5.124, 7.707, 24.106], [4.803, 2.461, 22.29], [8.662, 7.639, 20.292], [2.925, 8.885, 18.197], [8.644, 4.252, 20.509], [3.44, 4.15, 20.489], [4.886, 8.044, 16.472], [6.273, 2.46, 23.683], [10.046, 9.459, 22.298], [5.005, 4.267, 18.063], [3.777, 5.876, 18.609], [7.449, 2.488, 19.956], [5.126, 0.712, 24.106], [7.519, 5.968, 22.106], [6.271, 9.459, 23.687], [7.224, 6.233, 14.588], [3.236, 7.772, 20.404], [9.981, 0.59, 18.715], [1.023, 5.96, 23.679], [2.156, 2.606, 19.921], [2.089, 9.646, 20.001], [3.494, 0.678, 20.282], [3.685, 7.71, 22.574], [6.267, 5.96, 23.687], [0.948, 1.003, 20.124], [1.395, 0.284, 17.714], [8.932, 7.711, 22.588], [3.609, 2.522, 18.378], [7.518, 9.461, 22.102], [7.356, 5.928, 19.916], [4.802, 5.962, 22.287], [10.38, 4.213, 24.108], [6.222, 0.822, 20.268], [2.321, 7.713, 24.053], [5.681, 9.502, 18.65], [10.048, 5.963, 22.294], [2.319, 5.842, 20.016], [7.185, 9.448, 20.061], [3.446, 4.322, 16.59], [3.688, 4.211, 22.571], [6.159, 4.25, 16.368], [6.221, 2.336, 18.212], [2.274, 2.462, 22.089], [8.849, 9.083, 14.638], [2.321, 4.207, 24.046], [4.767, 7.654, 18.558], [3.69, 0.71, 22.572], [8.936, 4.212, 22.586], [10.381, 0.711, 24.106], [10.05, 2.463, 22.294], [1.026, 9.457, 23.678], [0.262, 9.14, 19.514], [8.938, 0.711, 22.583], [2.321, 0.708, 24.042], [9.118, 2.483, 18.718], [7.821, 5.704, 16.353], [2.272, 5.966, 22.093], [10.379, 7.708, 24.11], [7.523, 2.466, 22.1], [5.087, 2.364, 14.753], [1.151, 3.193, 18.008], [7.09, 2.651, 15.728], [5.307, 4.239, 12.733], [8.426, 9.618, 18.45], [8.377, 7.748, 16.914], [2.294, 2.876, 16.493], [8.931, 9.386, 12.778], [0.849, 6.412, 18.873], [9.132, 7.582, 12.392], [8.145, 6.186, 13.08], [8.882, 5.613, 18.373], [0.901, 4.194, 20.23], [6.274, 6.145, 18.01], [1.101, 5.855, 15.254], [4.462, 9.551, 15.468], [0.559, 8.356, 16.937], [9.974, 4.165, 19.042], [9.826, 6.046, 15.574], [8.073, 9.582, 16.376], [0.448, 9.478, 12.795], [4.557, 0.416, 16.717], [8.554, 3.807, 16.071]]}, "run_times": ["melt and quench of 2 cells with the learned potential PET-MAD, 64 runs (167 atoms): 2,304 to 5,700 s each on 4 vCPUs (AMD EPYC, Intel Xeon).", "r²SCAN relaxation, 128 runs (167 atoms): 124 to 1,288 s each on 16 vCPUs (AMD EPYC, Intel Xeon).", "HSE06 single point, 3 runs (167 atoms): 437 to 602 s each on 16 vCPUs (AMD EPYC)."]}